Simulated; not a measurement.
{"material": "amorphous SiO₂/largely crystalline HfO₂ with an oxide layer of 75% Y and 25% Mg", "family": "dipole layers between amorphous silica and largely crystalline hafnia", "design": {"dopant": "Mg", "codopant": "Y", "share": 75}, "added_cations_1e14_per_cm2": {"Mg": 1.81, "Y": 5.44}, "method": "Learned potentials made this structure. NEP89 quenched the two films, and PET-MAD relaxed them, and then, with every mass set to 25 u, melted the middle of the stack at 5000 K, held it at 3200 K for 4.5 ps, cooled it to 1400 K in 9 ps and then to 100 K, and relaxed it. r²SCAN at 500 eV (PAW, Γ point, dipole correction) then relaxed it for up to 12 steps, towards 0.12 eV/Å. Atoms tagged 0 stayed where the potentials put them, and those tagged 2 moved as one body. The undoped stacks' and crystalline oxides' values were calculated beforehand in the DFT code, with the same PAW files. A threshold shift is the vacuum step of a blank, which is the same stack with a layer of HfO₂, less this stack's.", "check_against_measurements": "This method missed its check: for six elements, differences between mean shifts were 0.32 V off, where 0.25 was allowed and predicting no change gives 0.44. That supports a large change's direction, and not its size. The other quantities are unchecked. Measured with Y alone, in other stacks: −0.14 V for 0.1 nm of its oxide, and −0.22 V for 0.7 nm (Zheng et al., IEEE Transactions on Electron Devices, 2022).", "limits": "There is no silicon channel, gate metal or fixed charge, and the layer was put at the interface by hand. The potentials have no explicit long-range electrostatics. PET-MAD's energies favour large dipoles more than r²SCAN's do, so it probably exaggerates differences between layers. The slab's free faces can set its gap. The melt's height is fixed by an assumed volume for each oxide, which the added thickness mostly repeats.", "note": "This is one small glass. Its step scatters from glass to glass by 0.6 to 1.2 V, depending on the layer, so only the mean of many is a prediction. A state's shares are as the DFT code divides it among the atoms, and another division would give other shares.", "zero_of_the_shifts": "The blank only adds HfO₂ to HfO₂, which should shift nothing, yet its vacuum step lies 0.26 ± 0.05 V from that of the stack with no layer, for an unknown cause. So the zero of these shifts is unsure by about that much, and those from the blank were mostly more negative than the measured ones.", "threshold_shift_of_all_cells_V": {"mean": -0.417, "standard_error": 0.074, "cells": 127, "mean_from_the_stack_with_no_layer": -0.151}, "r2SCAN": {"vacuum_step_hafnia_less_silica_eV": -1.221, "slab_gap_eV": 4.521, "highest_filled_state_shares": {"O": 0.95, "Si": 0.0, "Hf": 0.04, "Y": 0.01, "Mg": 0.0}, "lowest_empty_state_shares": {"O": 0.41, "Si": 0.0, "Hf": 0.59, "Y": 0.0, "Mg": 0.0}, "threshold_shift_V": -0.685, "largest_force_left_eV_per_angstrom": 0.167, "dopants": {"Mg": {"effective_coordination_number": 4.35, "oxygen_bond_angstrom": 2.024, "share_of_its_oxygens_on_Si": 0.5, "share_of_its_oxygens_on_Hf": 0.75}, "Y": {"effective_coordination_number": 5.81, "oxygen_bond_angstrom": 2.293, "share_of_its_oxygens_on_Si": 0.41, "share_of_its_oxygens_on_Hf": 0.62}}, "Si_O_Si_bridges": 41, "oxygens_on_one_Si": 14, "O_O_bonds": 0}, "structure_from_the_learned_potentials": {"cell_angstrom": [10.5, 10.5, 29.0], "elements": "O O O O O Si O Si O O O O Si O Si O Si O Si O O O O Si O Si Si Si O Si O O O Si O Si Si O Si Si O O Si O O Si O Si O O O O O O O Si Si O O O O Si O O O O O O Si O O Si O Hf O O O O Hf Hf O O Hf O O Hf O O Hf O Hf O O O O O Hf O Hf O O O O O O O Hf O O O Hf Hf Hf O O Hf O Hf Hf O O O Hf Hf Hf O O O O O O Hf Hf Hf O O Hf O O O O O O Hf Y O Y Y O O Mg O Mg O Y O Y Y O O O O O", "tags": "0001011101010110011000000001011011100000001011011100110001011111101111011222212112112211212122221211222212212112211212122211112221121112111112121111111111111111111", "positions_angstrom": [[1.98, 3.914, 7.951], [7.871, 2.614, 8.069], [5.545, 5.747, 6.573], [3.656, 6.175, 9.584], [4.013, 0.08, 5.993], [2.509, 0.776, 12.273], [3.573, 3.789, 10.845], [8.39, 4.741, 11.702], [9.98, 6.447, 5.191], [5.636, 6.801, 12.982], [4.756, 4.007, 8.341], [6.841, 9.435, 14.482], [0.583, 4.335, 8.681], [7.188, 9.764, 9.706], [3.749, 7.583, 10.393], [0.914, 9.46, 8.931], [7.845, 2.907, 6.454], [1.885, 5.054, 12.372], [2.286, 10.13, 9.397], [8.814, 4.104, 5.933], [8.344, 1.584, 5.619], [6.611, 7.559, 8.25], [1.002, 4.284, 5.538], [5.262, 9.753, 6.609], [1.362, 9.98, 6.417], [8.335, 0.04, 6.141], [10.143, 5.045, 6.032], [0.397, 3.259, 16.352], [5.351, 8.254, 5.986], [2.966, 3.787, 12.38], [1.31, 0.094, 13.191], [2.798, 0.661, 8.245], [7.844, 6.262, 11.404], [8.135, 10.382, 10.86], [9.566, 3.094, 15.46], [9.176, 7.733, 5.83], [5.084, 4.227, 6.771], [10.095, 8.07, 7.126], [2.203, 3.553, 6.363], [0.196, 9.522, 7.482], [6.27, 3.27, 6.203], [4.989, 9.603, 8.196], [7.664, 0.198, 13.83], [9.394, 0.018, 7.396], [8.685, 1.285, 10.278], [4.422, 4.727, 9.809], [2.123, 1.965, 6.058], [0.586, 5.626, 11.575], [7.315, 1.537, 14.599], [5.677, 5.144, 10.732], [6.756, 10.362, 6.48], [8.835, 9.25, 5.212], [0.563, 7.183, 11.981], [5.325, 8.172, 10.467], [10.26, 2.956, 8.854], [2.582, 0.539, 6.645], [6.294, 7.138, 6.703], [3.084, 8.752, 9.551], [7.734, 7.048, 6.022], [0.648, 8.152, 14.465], [8.311, 3.816, 10.392], [6.379, 5.787, 12.064], [3.306, 7.653, 11.911], [9.886, 4.773, 12.265], [2.042, 0.426, 10.75], [10.331, 5.324, 7.634], [7.185, 4.453, 12.811], [0.736, 5.201, 10.031], [8.769, 2.629, 9.404], [7.187, 0.086, 12.22], [3.7, 4.014, 5.955], [6.056, 8.792, 9.142], [2.23, 2.361, 12.51], [1.994, 7.28, 22.281], [5.491, 0.597, 23.809], [0.243, 0.91, 21.982], [5.49, 3.404, 23.746], [8.849, 4.776, 19.941], [8.994, 2.03, 22.276], [5.6, 0.886, 18.207], [5.056, 9.94, 16.845], [1.991, 0.597, 23.804], [3.883, 3.308, 19.536], [9.987, 0.116, 16.527], [5.495, 8.657, 23.755], [5.494, 7.281, 22.285], [7.017, 7.449, 18.185], [9.69, 10.238, 19.452], [3.744, 9.946, 23.38], [5.547, 4.588, 19.576], [0.245, 9.948, 23.378], [3.662, 7.551, 18.084], [3.743, 0.911, 21.988], [8.994, 5.845, 23.806], [5.489, 5.843, 23.808], [7.247, 8.689, 21.803], [4.037, 8.334, 16.183], [0.243, 6.163, 21.986], [9.111, 0.957, 18.096], [5.5, 7.528, 20.233], [1.992, 5.844, 23.802], [3.743, 6.164, 21.986], [1.99, 3.404, 23.741], [7.243, 6.165, 21.993], [3.361, 4.747, 18.134], [3.737, 3.434, 21.791], [0.241, 4.693, 23.371], [2.051, 7.388, 20.171], [0.243, 8.684, 21.8], [8.962, 2.222, 20.017], [0.088, 3.608, 19.736], [3.739, 4.694, 23.372], [5.492, 2.03, 22.279], [10.411, 2.703, 17.862], [0.561, 5.318, 18.874], [7.244, 9.947, 23.384], [5.559, 2.099, 20.051], [1.992, 2.029, 22.273], [7.09, 8.702, 19.72], [1.996, 8.655, 23.75], [8.992, 3.406, 23.745], [0.238, 3.435, 21.788], [7.138, 8.667, 16.415], [1.987, 6.21, 17.787], [0.527, 8.818, 19.675], [2.174, 9.901, 19.419], [7.241, 3.438, 21.793], [7.243, 0.915, 21.995], [8.995, 8.656, 23.758], [8.771, 7.674, 16.291], [4.099, 2.16, 17.842], [7.241, 4.695, 23.377], [7.31, 3.592, 19.517], [3.712, 8.699, 19.757], [3.59, 8.649, 14.335], [8.998, 0.598, 23.806], [0.064, 9.072, 12.787], [1.974, 2.743, 20.076], [5.404, 4.227, 16.131], [1.511, 2.266, 15.69], [1.171, 4.694, 16.422], [3.752, 8.688, 21.799], [5.362, 9.975, 19.613], [8.994, 7.283, 22.286], [5.525, 5.752, 17.716], [9.331, 9.419, 11.26], [5.14, 8.968, 12.83], [9.047, 6.326, 18.288], [8.977, 7.704, 20.061], [9.275, 10.35, 13.85], [10.392, 8.696, 16.173], [3.99, 0.276, 12.5], [0.111, 1.07, 14.837], [5.68, 7.345, 15.989], [3.351, 3.677, 15.925], [2.847, 6.566, 15.923], [7.346, 3.393, 15.718], [2.376, 6.883, 13.774], [7.582, 4.734, 17.676], [7.268, 2.114, 17.83], [3.702, 4.15, 13.753], [7.462, 10.038, 18.005], [0.575, 7.816, 17.842]]}, "structure_after_r2SCAN": {"cell_angstrom": [10.5, 10.5, 29.0], "elements": "O O O O O Si O Si O O O O Si O Si O Si O Si O O O O Si O Si Si Si O Si O O O Si O Si Si O Si Si O O Si O O Si O Si O O O O O O O Si Si O O O O Si O O O O O O Si O O Si O Hf O O O O Hf Hf O O Hf O O Hf O O Hf O Hf O O O O O Hf O Hf O O O O O O O Hf O O O Hf Hf Hf O O Hf O Hf Hf O O O Hf Hf Hf O O O O O O Hf Hf Hf O O Hf O O O O O O Hf Y O Y Y O O Mg O Mg O Y O Y Y O O O O O", "tags": "0001011101010110011000000001011011100000001011011100110001011111101111011222212112112211212122221211222212212112211212122211112221121112111112121111111111111111111", "positions_angstrom": [[1.98, 3.914, 7.951], [7.871, 2.614, 8.069], [5.545, 5.747, 6.573], [3.684, 6.121, 9.705], [4.013, 0.08, 5.993], [2.811, 0.631, 12.265], [3.581, 3.688, 10.784], [8.41, 4.683, 11.721], [9.98, 6.447, 5.191], [5.376, 6.556, 12.831], [4.756, 4.007, 8.341], [7.294, 8.955, 14.389], [0.583, 4.335, 8.681], [7.31, 9.638, 9.743], [3.712, 7.601, 10.362], [0.914, 9.46, 8.931], [7.845, 2.907, 6.454], [1.94, 4.911, 12.409], [2.353, 10.031, 9.328], [8.814, 4.104, 5.933], [8.344, 1.584, 5.619], [6.611, 7.559, 8.25], [1.002, 4.284, 5.538], [5.262, 9.753, 6.609], [1.362, 9.98, 6.417], [8.335, 0.04, 6.141], [10.143, 5.045, 6.032], [1.157, 2.739, 16.208], [5.351, 8.254, 5.986], [3.044, 3.653, 12.326], [1.723, -0.14, 13.196], [2.798, 0.661, 8.245], [7.797, 6.203, 11.51], [8.378, 10.265, 10.817], [10.314, 2.532, 15.319], [9.176, 7.733, 5.83], [5.084, 4.227, 6.771], [10.095, 8.07, 7.126], [2.203, 3.553, 6.363], [0.196, 9.522, 7.482], [6.27, 3.27, 6.203], [4.989, 9.603, 8.196], [8.124, -0.257, 13.808], [9.394, 0.018, 7.396], [8.709, 1.244, 10.25], [4.432, 4.667, 9.804], [2.123, 1.965, 6.058], [0.624, 5.456, 11.603], [7.798, 1.045, 14.656], [5.75, 4.975, 10.66], [6.756, 10.362, 6.48], [8.835, 9.25, 5.212], [0.456, 7.015, 11.686], [5.293, 8.202, 10.458], [10.26, 2.956, 8.854], [2.582, 0.539, 6.645], [6.294, 7.138, 6.703], [3.074, 8.585, 9.288], [7.734, 7.048, 6.022], [1.25, 7.77, 14.163], [8.354, 3.812, 10.375], [6.336, 5.587, 12.043], [3.152, 7.853, 11.833], [9.9, 4.646, 12.311], [2.341, 0.2, 10.765], [10.331, 5.324, 7.634], [7.177, 4.292, 12.76], [0.827, 5.025, 10.077], [8.782, 2.605, 9.399], [7.514, -0.172, 12.248], [3.7, 4.014, 5.955], [6.086, 8.798, 9.146], [2.396, 2.195, 12.483], [2.852, 6.628, 22.094], [6.349, -0.055, 23.621], [1.101, 0.258, 21.795], [6.348, 2.752, 23.559], [9.689, 4.149, 19.768], [9.852, 1.378, 22.088], [6.432, 0.322, 18.092], [5.712, 9.374, 16.875], [2.849, -0.055, 23.616], [4.706, 2.731, 19.344], [10.793, -0.454, 16.422], [6.353, 8.005, 23.567], [6.352, 6.629, 22.098], [7.875, 6.904, 17.993], [10.351, 9.529, 19.304], [4.602, 9.293, 23.193], [6.369, 3.992, 19.437], [1.103, 9.295, 23.191], [4.549, 6.95, 17.963], [4.601, 0.259, 21.801], [9.852, 5.192, 23.618], [6.347, 5.191, 23.621], [8.105, 8.037, 21.616], [4.795, 7.824, 16.072], [1.101, 5.511, 21.799], [9.895, 0.361, 17.973], [6.374, 6.927, 20.037], [2.85, 5.191, 23.614], [4.601, 5.512, 21.798], [2.848, 2.752, 23.554], [8.101, 5.513, 21.806], [4.162, 4.2, 17.963], [4.595, 2.781, 21.604], [1.099, 4.041, 23.183], [2.896, 6.77, 19.946], [1.101, 8.032, 21.613], [9.814, 1.586, 19.858], [0.936, 2.996, 19.564], [4.597, 4.042, 23.185], [6.35, 1.377, 22.092], [11.176, 2.134, 17.698], [1.4, 4.739, 18.796], [8.102, 9.295, 23.197], [6.383, 1.5, 19.893], [2.85, 1.377, 22.085], [7.977, 8.131, 19.542], [2.854, 8.003, 23.562], [9.85, 2.753, 23.557], [1.096, 2.783, 21.6], [7.92, 8.071, 16.225], [2.791, 5.707, 17.748], [1.339, 8.234, 19.519], [2.99, 9.301, 19.282], [8.099, 2.786, 21.606], [8.101, 0.262, 21.807], [9.853, 8.004, 23.57], [9.542, 7.104, 16.041], [4.967, 1.626, 17.672], [8.099, 4.042, 23.19], [8.129, 3.002, 19.382], [4.596, 8.154, 19.586], [4.154, 8.421, 14.357], [9.856, -0.054, 23.618], [0.529, 8.795, 12.6], [2.818, 2.12, 19.886], [6.121, 3.782, 15.953], [2.282, 1.76, 15.564], [1.895, 4.185, 16.33], [4.61, 8.035, 21.611], [6.254, 9.402, 19.53], [9.852, 6.631, 22.099], [6.314, 5.24, 17.628], [9.688, 9.447, 11.166], [5.425, 8.933, 12.74], [9.883, 5.714, 18.125], [9.816, 7.031, 19.909], [9.715, 9.873, 13.83], [11.179, 8.127, 15.974], [4.333, 0.261, 12.506], [0.72, 0.605, 14.765], [6.418, 6.791, 15.83], [4.067, 3.209, 15.751], [3.418, 6.243, 15.842], [8.066, 2.884, 15.71], [3.071, 6.541, 13.682], [8.352, 4.189, 17.551], [8.097, 1.566, 17.71], [3.929, 4.069, 13.604], [8.232, 9.496, 17.769], [1.305, 7.244, 17.702]]}, "run_times": ["melt and quench of 2 cells with the learned potential PET-MAD, 64 runs (163 atoms): 2,088 to 6,359 s each on 4 vCPUs (AMD EPYC, Intel Xeon).", "r²SCAN relaxation, 127 runs (163 atoms): 118 to 863 s each on 16 vCPUs (AMD EPYC, Intel Xeon).", "HSE06 single point, 4 runs (163 atoms): 732 to 803 s each on 16 vCPUs (AMD EPYC, Intel Xeon)."]}